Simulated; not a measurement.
{"formula": "CuI", "space_group": "F-43m", "property": "a first look at the phonon spectrum and its stability", "method": {"name": "harmonic phonons in a learned potential, starting from the crystal as relaxed in r²SCAN+rVV10", "program": "the learned potential PET-OMAD", "settings": {"potential": "PET-OMAD"}, "run_in": "PET-OMAD", "by_quantity": ["standard entropy: PET-OMAD, harmonic, on a structure that the potential relaxed and DFT didn't, at 298 K", "heat capacity: PET-OMAD, harmonic, at constant volume, on a structure that the potential relaxed and DFT didn't, at 298 K", "highest phonon at Γ without LO–TO splitting: PET-OMAD, harmonic, on a structure that the potential relaxed and DFT didn't"], "in_general": "The potential, and not DFT, relaxes the crystal. Force constants come from moving each atom in a supercell. A potential has no electric fields or spins, so the LO–TO splitting is missing. In PET-MAD, 14 of 217 non-magnetic crystals known at room temperature have imaginary modes, and nine in ten of the stable ones' entropies lie within 8% of measured ones (CRC Handbook; Robie and Hemingway, 1995). The potential gives the forces, and no DFT is run. Our own scripts relax the crystal, and find the force constants and frequencies at the calculated wavevectors. phonopy interpolates, and the scripts sum over its modes."}, "notes": ["Dispersion: every mode's frequency in cm⁻¹ along three lines from Γ, in the reciprocal axes of the conventional cell, up to the wave that doubles the primitive cell. A point with * is interpolated."], "structure": {"cell": {"a": 5.981}, "sites": [["Cu", "4a", 0, 0, 0], ["I", "4c", 0.25, 0.25, 0.25]], "relaxed_in": "r²SCAN+rVV10", "starting_structure": "a measured one from the Crystallography Open Database"}, "values": {"has_no_imaginary_phonon_by_a_learned_potential": true, "lowest_optical_phonon_at_Γ_(negative_if_imaginary)_by_a_learned_potential_in_cm⁻¹": 144, "highest_phonon_at_Γ_without_the_LO_shift_by_a_learned_potential_in_cm⁻¹": 144, "lowest_phonon_among_the_waves_that_double_the_cell_(negative_if_imaginary)_by_a_learned_potential_in_cm⁻¹": 37, "most_imaginary_phonon_(negative_or_0_if_there_is_none)_by_a_learned_potential_in_cm⁻¹": 0, "top_of_the_phonon_spectrum_by_a_learned_potential_in_cm⁻¹": 160, "mean_phonon_frequency_by_a_learned_potential_in_cm⁻¹": 108, "ratio_of_the_lowest_phonon_gap's_upper_edge_to_its_lower_(1_if_there_is_no_gap)_by_a_learned_potential": 1, "zero-point_energy_by_a_learned_potential_in_meV_per_atom": 20.1, "vibrational_entropy_at_298_K_by_a_learned_potential_in_J/(K·mol_of_atoms)": 44.9, "harmonic_heat_capacity_at_298_K_by_a_learned_potential_in_J/(K·mol_of_atoms)": 24.3}, "notes_on_the_results": {"notes": ["Harmonic phonons in the learned potential PET-OMAD, which learned PBEsol, from moving each atom in a supercell at least 20 Å across. The potential itself relaxed the crystal, to 26.42 Å³ per atom, and every value here is for that structure, which DFT didn't relax. The potential has no electric fields, so a polar insulator's LO–TO splitting is missing, and the top of its spectrum may be too low.", "Stability: no mode is imaginary at the wavevectors that were calculated, and the interpolation finds none between them, though it can miss a weak instability to a uniform strain.", "At Γ the optical modes are at 144 (×3) cm⁻¹. The whole spectrum's top is 160 cm⁻¹.", "On the zone's boundary, where a wave doubles the cell, the lowest mode at each point is 37 cm⁻¹ at L and 51 cm⁻¹ at X. The softest has 60% of its kinetic energy on I and 40% on Cu, and moves the atoms mostly across the wavevector. Cu moves furthest.", "The spectrum has no gap wider than 6 cm⁻¹.", "The mean frequency is 108 cm⁻¹. By element it is 112 for Cu and 103 for I. At 298 K the root-mean-square displacement along one axis is 0.152 Å for Cu and 0.124 Å for I.", "The zero-point energy is 20.1 meV per atom, and the vibrational free energy, with it, is −60 meV per atom at 298 K, −230 at 600 K and −516 at 1000 K. At 298 K the entropy is 44.9 and the heat capacity at constant volume 24.3 J/(K·mol of atoms), which is 97% of 3R. These leave out anharmonicity, thermal expansion and any part of the electrons or spins.", "Along (ζ, 0, 0), ζ = 0: 0 (×3), 144 (×3); ζ = 1/4*: 26 (×2), 43, 146 (×2), 149; ζ = 1/2: 42 (×2), 82, 149 (×2), 152; ζ = 3/4*: 49 (×2), 113, 146, 153 (×2); ζ = 1: 51 (×2), 133, 134, 155 (×2).", "Along (ζ, ζ, 0), ζ = 0: as above; ζ = 1/4: 22, 36, 63, 145, 146, 154; ζ = 1/2: 39, 58, 102, 145, 149, 158; ζ = 3/4: 48, 61, 123, 135, 153, 160; ζ = 1: 51 (×2), 133, 134, 155 (×2).", "Along (ζ, ζ, ζ), ζ = 0: as above; ζ = 1/8*: 18 (×2), 43, 145 (×2), 150; ζ = 1/4*: 29 (×2), 79, 146 (×2), 155; ζ = 3/8*: 35 (×2), 104, 148 (×2), 153; ζ = 1/2: 37 (×2), 112, 149 (×2), 153."]}, "run_times": {"this_calculation": ["The learned potential PET-OMAD, relaxation, and finite-displacement phonons in a supercell (256 atoms, 12 displacements): 13 s on 4 vCPUs (AMD EPYC).", "phonopy, phonon spectrum and thermal properties from given force constants (2 atoms): 1 s on 4 vCPUs (AMD EPYC).", "phonopy, phonon dispersion from given force constants (2 atoms): 2 s on 4 vCPUs (AMD EPYC).", "Together these used 64 vCPU-seconds."]}}